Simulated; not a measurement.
{"fragment": "CH3I", "formula": "CH3I", "face": "NbSi₂(10-12)", "about": "Part of a network of reactions for the thermal atomic layer deposition of NbSi2 on itself. The slab was cut from the crystal at rev-vdW-DF2's lattice (a = 4.810, c = 6.607 Å), and is 7.6 Å thick, with its lowest 52% of atoms held and Si outermost. In rev-vdW-DF2 it had the lowest surface energy, by only 1 to 3%, of 24 endings of 6 low-index faces that aren't polar, each in its smallest cell, at chemical potentials midway between those of the film's equilibria with its two neighbouring solids. In rev-vdW-DF2's tests of this slab with Cl, CO and an adatom, a finer k-mesh than the energies' moved an energy of adsorption by up to 0.006 eV (0.5%), a wider cell (where the site was the same) by 0.01 eV (1.0%), and more held layers by 0.03 eV (2.5%), where the percentages are of those energies' mean size.", "method": "Plane-wave PAW DFT. rev-vdW-DF2 made the structures and vibrations, from starts that learned potentials proposed, and r²SCAN+rVV10, optB88-vdW and RPBE are single points on those structures. optB88-vdW is close kin to rev-vdW-DF2, so their agreement shows little, and RPBE has no dispersion, so it binds large fragments too weakly. A star marks what is adsorbed. Each fragment is alone in its cell on a clean face, where a film that grows is crowded and rough. Energies are electronic, with no zero-point energy unless they say so. The slab is Nb27Si60, with its lowest 45 atoms held, in a cell of 1.53 nm² by 25 Å, with a dipole correction. Its k-mesh is 2×2 shifted for structures and 3×3 shifted for energies, which are extrapolated from a Gaussian smearing of 0.2 eV. Each energy had a search for lower electronic states. rev-vdW-DF2's also tested for a magnet, and the other methods have spin only where it found one. Free molecules and solids were relaxed in rev-vdW-DF2 too, in cells and meshes of their own, and each method has one cutoff for them and the slab. Atoms count as bonded within 1.22 times the sum of their covalent radii plus 0.1 Å, and hollows of different stacking aren't told apart. Wavenumbers are with the slab held still, so by the reduced mass the stretch of a bond to one of its atoms is too low, by up to about half where that atom is much the lighter.", "search": "The learned potential PET-MAD relaxed 40 starts, which were made by docking it at random sites. It then tried 16 changes to the lowest. Another learned potential relaxed 96 more starts. DFT relaxed 5 of the proposed structures.", "known_errors": ["Against 9 binding energies of H, O and small molecules on Ru, Rh and Ir, derived from measurements, the mean absolute error was 0.33 eV (29% of the mean size) in rev-vdW-DF2, 0.49 (43%) in r²SCAN+rVV10, 0.33 (29%) in optB88-vdW and 0.29 (25%) in RPBE. In rev-vdW-DF2, all of them were too strong. RPBE's error is mostly that of NH₃ and two alkanes, which it binds too weakly or not at all. In rev-vdW-DF2, 7 differences between them of over 0.2 eV (0.61 on average) were 25% off, and 100% had the right sign. So rev-vdW-DF2 missed our pass mark (0.2 eV and 25%, with differences under 50% off and 85% right in sign). Trends between faces are barely tested. No measured case had a halogen, a precursor or a large ligand, or was on Mo or a compound.", "A random 75 early fragments were searched again, about three times as hard and from another seed. In rev-vdW-DF2 that found a state over 0.1 eV lower (3% of a mean formation energy) in 6 of them, by at most 0.8 eV. The larger ones among them had had about 50 to 65 starts on PET-MAD, where later ones have 112."], "adsorption_energy_eV": {"reaction": "CH3I(g) → CH3I*", "rev-vdW-DF2": -0.69, "r²SCAN+rVV10": -0.73, "optB88-vdW": -0.69, "RPBE": -0.07, "range": "0.66 eV, 121% of their mean size (0.04 eV without RPBE)", "signs": "agree"}, "formation_energy_eV": {"reaction": "CH4(g) + HI(g) → CH3I* + H2(g)", "rev-vdW-DF2": -0.03, "r²SCAN+rVV10": 0.0, "optB88-vdW": -0.06, "RPBE": 0.66, "range": "0.72 eV, 384% of their mean size (0.06 eV without RPBE)", "signs": "differ, but only by RPBE's"}, "desorption": {"about": "Whole, by detailed balance with an ideal gas, assuming that every collision sticks with no barrier, on 15 sites a nm². It may react sooner. The adsorbate's atoms vibrate harmonically on a rigid slab, with imaginary modes and those under 50 cm⁻¹ raised to that, which understates the entropy of what is loosely bound.", "°C": [200, 300, 400], "rev-vdW-DF2_zero_point_change_on_adsorbing_eV": 0.01, "free_energy_of_adsorption_at_10_Pa_eV": {"rev-vdW-DF2": [0.44, 0.66, 0.88], "r²SCAN+rVV10": [0.4, 0.62, 0.84], "optB88-vdW": [0.44, 0.66, 0.88]}, "log10_rate_constant_per_s": {"rev-vdW-DF2": [8.5, 9.6, 10.4], "r²SCAN+rVV10": [8.1, 9.3, 10.1], "optB88-vdW": [8.5, 9.6, 10.3], "range": [0.4, 0.3, 0.3]}, "unbound_at_this_structure_or_too_weakly_bound_for_a_rate_in": ["RPBE"]}, "in_rev-vdW-DF2": {"bonded": "I to 1 Nb", "bonds_to_the_slab_Å": {"I5–Nb(s)": [2.95]}, "own_bonds_Å": {"C1–H2": 1.09, "C1–H3": 1.09, "C1–H4": 1.09, "C1–I5": 2.19}, "bader_charge_e": 0.01, "bader_charges_e": {"C1": -0.18, "H2": 0.05, "H3": 0.06, "H4": 0.05, "I5": 0.03}, "work_function_eV": {"clean": 4.98, "with_it": 4.44}, "d_band_centre_of_the_bonded_atoms_when_clean_eV": 0.64, "largest_move_of_a_slab_atom_Å": 0.1, "wavenumbers_cm-1": "29 38 67 84 95 125 445 830 834 1191 1393 1402 2971 3087 3101", "poses_and_their_eV_above_it_on_the_structures_mesh": [["I to 1 Nb", 0.0], ["I to 1 Nb", 0.04], ["I to 1 Nb", 0.08]], "structure_Å": "C1 0.00 0.00 3.17; H2 -0.13 -0.04 4.25; H3 0.24 1.01 2.81; H4 0.72 -0.74 2.80; I5 -1.93 -0.54 2.27; Nb(s) -1.53 -0.60 -0.65"}, "run_times": ["a search for a fragment's poses with the learned potential PET-MAD (92 atoms): 133 s on 16 vCPUs (AMD EPYC).", "relaxations with a learned potential, and not DFT (92 atoms): 16 s on one shared H100.", "rev-vdW-DF2 relaxation of a slab, 6 runs (87 to 92 atoms): 33 to 244 s each on 16 vCPUs (AMD EPYC).", "rev-vdW-DF2 single point on a slab, with a search for lower electronic states, 3 runs (87 to 92 atoms): 16 to 289 s each on 16 vCPUs (AMD EPYC).", "r²SCAN+rVV10 single point on a slab, with a search for lower electronic states, 2 runs (87 to 92 atoms): 89 to 130 s each on 16 vCPUs (AMD EPYC).", "optB88-vdW single point on a slab, with a search for lower electronic states, 2 runs (87 to 92 atoms): 48 to 53 s each on 16 vCPUs (AMD EPYC).", "RPBE single point on a slab, with a search for lower electronic states, 2 runs (87 to 92 atoms): 24 to 51 s each on 16 vCPUs (AMD EPYC).", "rev-vdW-DF2 force constants of an adsorbate by finite differences in the DFT code (92 atoms): 422 s on 16 vCPUs (AMD EPYC)."]}